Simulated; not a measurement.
{"formula": "CeGdGa2I2", "space_group": "P3m1", "property": "magnetic ground state among collinear orders", "method": {"name": "r²SCAN+rVV10", "program": "dft", "known_error": "On compounds of Ce, Yb and the actinides in our tests, it told rightly whether a magnet has a net moment or is an antiferromagnet in 29 of 41, and gave moments to 30 of 43 that have no magnetic order."}, "notes": ["The moments are spins alone, and a site's is that within a sphere whose radius is about 0.4 of its atom's shortest bond.", "The values with spin–orbit coupling rest on a further run, with no atom moved and the spins started along c. All the others leave it out. A small change in Ce's spin doesn't show that the coupling matters little.", "r²SCAN leaves the 4f electron of trivalent Ce at the Fermi level, which can make an insulator a metal. A partly filled 4f shell has several states in r²SCAN, and a calculation can end in one that is up to 0.1 eV per atom above the lowest.", "Without a U, r²SCAN+rVV10 can turn an insulating oxide or halide with moments into a metal.", "r²SCAN+rVV10 can give a metal moments that are too large, or that the real one lacks, and can choose the wrong order.", "The moment on Ce is the spin alone, without the orbital moment, which opposes the spin and is usually larger."], "caution": "Some of these results are doubtful; see the notes after them.", "values": {"magnetic_order": "antiferromagnetic", "kind_of_order_is_decided_in_this_method": true, "net_moment_μB_per_formula_unit": 0.0, "site_moments_μB": {"Ce": [1.05, -1.05], "Gd": [7.12, -7.12]}, "with_spin_orbit": {"sizes_of_spin_moments_μB": {"Ce": 1.03, "Gd": 7.09}}, "without_it_on_the_same_k_points": {"sizes_of_spin_moments_μB": {"Ce": 1.01, "Gd": 7.11}}, "list_of_orders": [{"order": "the ground state's order (spins opposed in none of the Ce–Gd pairs at 4.13 Å, 2/3 of the Ce–Ce pairs at 4.23 Å, 2/3 at 7.32 Å and none of the Ce–Gd pairs at 7.50 Å)", "energy_meV_per_magnetic_atom": -114}, {"order": "spins opposed in none of the Ce–Gd pairs at 4.13 Å, 2/3 of the Ce–Ce pairs at 4.23 Å, 2/3 at 7.32 Å and all of the Ce–Gd pairs at 7.50 Å", "energy_meV_per_magnetic_atom": -92}, {"order": "spins opposed in all of the Ce–Gd pairs at 4.13 Å, 2/3 of the Ce–Ce pairs at 4.23 Å, 2/3 at 7.32 Å and all of the Ce–Gd pairs at 7.50 Å", "energy_meV_per_magnetic_atom": -88}, {"order": "Ce opposed to Gd (spins opposed in all of the Ce–Gd pairs at 4.13 Å, none of the Ce–Ce pairs at 4.23 Å, none at 7.32 Å and all of the Ce–Gd pairs at 7.50 Å)", "energy_meV_per_magnetic_atom": -28}, {"order": "parallel spins", "energy_meV_per_magnetic_atom": 0}]}, "structure": {"cell": {"a": 4.239, "c": 11.654}, "sites": [["Ce", "1a", 0, 0, 0], ["Gd", "1a", 0, 0, 0.3547], ["Ga", "1b", "1/3", "2/3", 0.1543], ["Ga", "1c", "2/3", "1/3", 0.2083], ["I", "1b", "1/3", "2/3", 0.5261], ["I", "1c", "2/3", "1/3", 0.8181]], "relaxed_in": "r²SCAN+rVV10", "starting_structure": "a calculated one from the Open Quantum Materials Database"}, "ground_state": {"method": "r²SCAN+rVV10", "program": "dft", "energy_above_hull_meV_per_atom": 1}, "notes_on_the_results": {"notes": ["By their coarse meshes of k-points, the list's energies can be several meV off.", "Spins are parallel out to 4.13 Å, and opposed in 2/3 of the Ce–Ce pairs at 4.24 Å and in 2/3 of the Gd–Gd pairs at 4.24 Å. The spins form alternating (100) layers, 3.7 Å apart.", "This is the lowest state found from ten collinear starts. The list's distances and energies, per Ce or Gd atom, are from rougher runs with fewer k-points, on the structure relaxed from parallel spins. With the two compared states relaxed and with the full k-points, this state lies 9.2 meV per Ce or Gd atom below parallel spins. The list leaves out further states, from −88 up.", "The list's differences are far larger than the final runs', so its states probably have other fillings of the orbitals, and those differences aren't couplings of the spins.", "Spin–orbit coupling takes the ground state's density of states at the Fermi level from 0.07 to 0.00 per eV per atom."]}}